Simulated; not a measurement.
{"formula": "CaSbS3", "space_group": "Pnma", "property": "Bader charges", "method": {"name": "r²SCAN, with Bader's analysis of the density", "program": "our DFT code", "known_error": "In our tests on over 100 crystals, our DFT code's and VASP's mean charges of an element differed by 0.01 e in the median, and by about 0.3 e at most, in perchlorates, where our DFT code's match a calculation with all the electrons."}, "notes": ["Sites are numbered by element in the order of the structure's list, and are given only where an element's atoms differ by 0.05 e or more.", "A Bader charge is not an oxidation state: in a salt it's usually smaller, and in an alloy it also counts how the atoms share the space.", "Our own script averages the atoms' charges, and gives any maximum of the density on a bond between two like atoms of a non-metal or metalloid to those atoms.", "Electrons between the atoms, as in an electride, count as an atom's unless the density has a maximum there.", "The values leave out spin–orbit coupling."], "values": {"mean_charges_e": {"Ca": 1.56, "Sb": 1.41, "S": -0.99}, "charges_of_unlike_sites_e": {"S1": -1.15, "S2": -0.9, "S3": -0.92}, "mean_basin_volumes_Å3": {"Ca": 14.0, "Sb": 17.6, "S": 26.1}}, "structure": {"cell": {"a": 7.763, "b": 3.983, "c": 14.211}, "sites": [["Ca", "4c", 0.0858, 0.25, 0.1803], ["Sb", "4c", 0.3311, 0.25, 0.935], ["S", "4c", 0.19, 0.25, 0.779], ["S", "4c", 0.3618, 0.25, 0.4971], ["S", "4c", 0.4608, 0.25, 0.117]], "relaxed_in": "r²SCAN", "starting_structure": "a calculated one from the Alexandria database"}, "ground_state": {"method": "r²SCAN", "program": "our DFT code", "energy_above_hull_meV_per_atom": 104, "magnetic_order": "none"}, "run_times": {"this_property": ["Our DFT code, r²SCAN single point with Bader charges (20 atoms, 240 k-points): 25 s on 16 vCPUs (Intel Xeon)."]}}